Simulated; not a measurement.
{"formula": "InAl11O17", "space_group": "P6_3/mmc", "property": "Seebeck coefficient against doping and temperature", "of": {"carriers": "electrons"}, "method": {"name": "Boltzmann equation at a constant relaxation time, on r²SCAN's bands with spin–orbit coupling", "program": "The DFT code and BoltzTraP2 26.3.1", "known_error": "In our only tests with gaps over 1 eV in r²SCAN, on three oxides and TiCoSb, whose gaps reach 2.2 eV, it fell short of all 14 measured coefficients, typically by a third."}, "notes": ["BoltzTraP2 interpolated the bands from 29 k-points that symmetry leaves distinct, and misses further points near the edges by about 1 meV.", "Each mass is that of one parabolic band with as many electrons and the same conductivity or Seebeck coefficient.", "While one sign of carrier conducts, the coefficient depends on how the relaxation time changes with energy, and not on its length. The second set of values has scattering in proportion to the density of states, which in doped crystals missed measurements by more, nearly always falling short, and sometimes had the wrong sign.", "The highest power factor is sought among the dopings of 10¹⁷ to 10²¹ per cm³ that give the coefficient the carriers' own sign, and leave the Fermi level within 0.5 eV of the gap.", "Doping only moves the Fermi level in the static crystal's bands, which is crude at 10²¹ per cm³. Phonon drag and polarons are left out, and whether the crystal can be so doped or so heated isn't calculated.", "The remaining notes are on the crystal's structure and ground state.", "The gap in r²SCAN is typically 20 to 30% too narrow, by our tests."], "caution": "Some of these results are doubtful; see the notes after them.", "values": {"net_doping_per_cm3": [1e+18, 1e+19, 1e+20, 1e+21], "seebeck_coefficient_microvolt_per_K": {"300 K": [-658, -460, -262, -72], "600 K": [-710, -511, -312, -112], "900 K": [-734, -535, -336, -134]}, "seebeck_coefficient_with_scattering_by_density_of_states_microvolt_per_K": {"300 K": [-638, -440, -245, -55], "600 K": [-699, -500, -302, -110], "900 K": [-740, -542, -344, -154]}, "seebeck_coefficient_by_axis_microvolt_per_K": {"a": {"300 K": [-660, -461, -263, -72], "600 K": [-710, -512, -313, -112], "900 K": [-734, -535, -336, -134]}, "c": {"300 K": [-554, -355, -156, -17], "600 K": [-634, -436, -240, -87], "900 K": [-702, -505, -310, -152]}}, "conductivity_over_relaxation_time_1e18_per_ohm_m_s": {"300 K": [0.017, 0.17, 1.7, 15], "600 K": [0.015, 0.15, 1.4, 13], "900 K": [0.012, 0.12, 1.2, 11]}, "conductivity_over_relaxation_time_by_axis_1e18_per_ohm_m_s": {"a": {"300 K": [0.025, 0.25, 2.5, 23], "600 K": [0.022, 0.22, 2.2, 19], "900 K": [0.019, 0.19, 1.8, 16]}, "c": {"300 K": [0.00056, 0.0055, 0.045, 0.1], "600 K": [0.00023, 0.0023, 0.021, 0.1], "900 K": [0.00015, 0.0015, 0.014, 0.1]}}, "fermi_level_above_the_conduction_band_bottom_eV": {"300 K": [-0.14, -0.08, -0.02, 0.09], "600 K": [-0.33, -0.21, -0.08, 0.07], "900 K": [-0.53, -0.35, -0.17, 0.05]}, "conductivity_mass_in_electron_masses": {"300 K": [1.7, 1.7, 1.7, 1.9], "600 K": [1.9, 1.9, 2.0, 2.2], "900 K": [2.3, 2.3, 2.3, 2.6]}, "seebeck_mass_in_electron_masses": {"300 K": [3.6, 3.6, 3.5, 2.5], "600 K": [2.7, 2.7, 2.6, 2.1], "900 K": [2.1, 2.1, 2.1, 1.7]}, "highest_power_factor_over_relaxation_time_1e10_W_per_m_K2_s": {"300 K": 14, "600 K": 20, "900 K": 22}, "doping_at_that_power_factor_per_cm3": {"300 K": 3e+20, "600 K": 4e+20, "900 K": 5e+20}, "seebeck_coefficient_at_that_power_factor_microvolt_per_K": {"300 K": -174, "600 K": -186, "900 K": -192}, "gap_of_these_bands_eV": 4.03}, "structure": {"cell": {"a": 5.597, "c": 22.855}, "sites": [["In", "2c", "1/3", "2/3", 0.25], ["Al", "2a", 0, 0, 0], ["Al", "4f", "1/3", "2/3", 0.5247], ["Al", "4f", "1/3", "2/3", 0.6752], ["Al", "12k", 0.1673, 0.3346, 0.1053], ["O", "2d", "1/3", "2/3", 0.75], ["O", "4e", 0, 0, 0.1396], ["O", "4f", "1/3", "2/3", 0.0548], ["O", "12k", 0.157, 0.314, 0.5491], ["O", "12k", 0.4985, 0.997, 0.1436]], "relaxed_in": "r²SCAN", "starting_structure": "a calculated one from the Materials Project"}, "ground_state": {"method": "r²SCAN", "program": "dft", "energy_above_hull_meV_per_atom": 38, "magnetic_order": "none"}, "notes_on_the_results": {"notes": ["The bands have a gap of 4.03 eV, against a gap of 4.05 eV without spin–orbit coupling.", "Within 0.3 eV of their bottom, the conduction bands have minima at M (3 valleys) and at L (3 valleys, 0.01 eV higher). Valleys with a barrier of under 15 meV between them count as one.", "In so long a cell, one of the valleys that are listed at M and L may be only another's fold along c.", "The values without an axis are for grains of all orientations side by side. It can conduct under 5% as well along c as it does at best, so the coefficient there is of little use."]}, "run_times": {"this_property": ["r²SCAN+SOC single point with band energies, 2 runs (58 atoms, 16 k-points): 38 s (bands at 16 k-points) and 88 s (bands at 41 k-points) on 16 vCPUs (Intel Xeon).", "BoltzTraP2, band interpolation and Boltzmann transport (58 atoms, 8 bands, 29 irreducible k-points): 3 s on 4 vCPUs (AMD EPYC).", "BoltzTraP2, band interpolation and search for valleys (58 atoms, 8 bands, 29 irreducible k-points): 2 s on 4 vCPUs (AMD EPYC).", "Together these used 34 vCPU-minutes."]}}